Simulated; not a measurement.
{"conductor": "NiSi (MnP type)", "space_group": "Pnma", "boundary": "(113) twin boundary", "disorientation_deg": 67, "series": ["The resistance of grain boundaries in NiSi (MnP type): twins by 180° about the boundary's normal", "The resistance of the (113) twin boundary in MnP type conductors"], "method": "Landauer transmission at zero bias between two semi-infinite perfect crystals, from plane-wave PAW DFT in our DFT code, in r²SCAN, PBEsol and LAK (the meta-GGA of Lebeda, Aschebrock and Kümmel), all on one structure. The junction's potential comes from a slab of 252 atoms, with about 15 Å or more of each crystal, k-points that span 38 Å or more, a Gaussian smearing of 0.1 eV and no search for lower electronic states. The program then solved that slab again with Fermi–Dirac occupations at 300 K, on k-points that it chose for an error of 1% in the resistance (98 inequivalent ones in r²SCAN, where the table of runs counts the first run's). Each crystal's potential comes from a bulk run of its own. The plane waves fade out smoothly around 480 eV in r²SCAN, 360 eV in PBEsol and 570 eV in LAK. The conductance per area, G, is averaged over the electrons' energies at 300 K, with the atoms at rest, and is summed over 703 inequivalent k-points in r²SCAN, which the program refined. With G₁ and G₂ the perfect crystals' ballistic conductances, the specific resistance is 1/G − (1/G₁ + 1/G₂)/2, a formula that takes the arriving electrons' directions to be randomised. 1 fΩ m² is 10⁻¹⁵ Ω m².", "structure_found_by": "The clean boundary is flat, ordered and at 0 K. 3,911 trials on interatomic potentials, ranked by the learned potential PET-MAD, proposed its forms, at the crystal's own composition. r²SCAN relaxed the best in a periodic bicrystal, whose boundaries are about 13 Å apart, and this is the lowest that ended soundly, or the simplest that ties with it. It was then set between two perfect crystals at r²SCAN's lattice, which were held at the offset of that bicrystal's grains, and r²SCAN relaxed the 19 Å between them again, in a slab with about 7 Å or more of each.", "tests": "On 15 ordered grain boundaries in 11 conductors, 25 Å of each crystal in the slab changed the resistance by at most 0.5%. Relaxing a region about 10 Å thicker around each of those boundaries changed its resistance by at most 2%. As a second code, SIESTA with TBtrans repeated 200 of our smaller ordered boundaries in PBEsol, on the same structures and by the same formula. Of those, 95 had a guest, and 183 were drawn at random. It gave no result on 2 more. Our DFT code's whole resistance differed from SIESTA's by a median 1.3%, and by at most 20%.", "lab_check": "We found no usable measurement of the resistance of a boundary or fault in such a compound. On elemental metals' clean boundaries this method missed its lab check, as in earlier studies, since real polycrystals resisted up to several times as much.", "results": {"r²SCAN": {"specific_resistance_fOhm_m2": 2.15, "conductance_per_fOhm_m2": 0.2554, "perfect_crystal's_ballistic_conductance_per_fOhm_m2": 0.566, "percent_of_channels_reflected": 54.9, "program's_estimate_of_the_k_sum's_error_in_the_conductance_percent": 0.6}, "PBEsol": {"specific_resistance_fOhm_m2": 2.08, "conductance_per_fOhm_m2": 0.2613, "perfect_crystal's_ballistic_conductance_per_fOhm_m2": 0.572, "percent_of_channels_reflected": 54.3, "program's_estimate_of_the_k_sum's_error_in_the_conductance_percent": 0.6}, "LAK": {"specific_resistance_fOhm_m2": 2.21, "conductance_per_fOhm_m2": 0.2513, "perfect_crystal's_ballistic_conductance_per_fOhm_m2": 0.564, "percent_of_channels_reflected": 55.4, "program's_estimate_of_the_k_sum's_error_in_the_conductance_percent": 0.6}}, "range_across_methods_as_percent_of_their_mean": 5.9, "resistivity_that_one_such_boundary_across_a_line_every_10_nm_would_add_uOhm_cm": {"r²SCAN": 21.5, "PBEsol": 20.8, "LAK": 22.1}, "copper_calculated_likewise": {"boundary": "Σ5 (210)[001] symmetric tilt boundary", "specific_resistance_fOhm_m2": {"r²SCAN": 0.142, "PBEsol": 0.14, "LAK": 0.146}, "this_boundary's_over_that": {"r²SCAN": 15, "PBEsol": 15, "LAK": 15}}, "the_boundary": {"about": "In r²SCAN, for the clean boundary in the periodic bicrystal. A bond joins unlike atoms within 2.94 Å. An atom is disturbed if its neighbours lie, as a root mean square, over a tenth of the shortest bond from their places in either grain.", "lattice_constants_A": [5.111, 3.345, 5.569], "energy_J_m2": 0.99, "excess_volume_A3_per_A2": 0.18, "repeat's_area_A2": 61.5, "the_boundary's_plane_is": "a glide plane", "disturbed_atoms_per_nm2": 39.0, "net_bonds_missing_per_nm2": 6.5, "shortest_distances_A": {"bicrystal": {"Ni–Ni": 2.47, "Ni–Si": 2.24, "Si–Si": 2.52}, "bulk": {"Ni–Ni": 2.64, "Ni–Si": 2.26, "Si–Si": 2.65}}}, "its_electrons": {"method": "r²SCAN", "percent_reflected_at_0.15_eV_below_the_Fermi_level_at_it_and_0.15_eV_above": [55, 55, 55], "least_and_most_Bader_charge_e": {"between_the_crystals": {"Ni": [-0.74, -0.29], "Si": [0.32, 0.61]}, "in_the_lower_crystal": {"Si": 0.53, "Ni": -0.53}}}, "structure": {"repeat_in_the_plane_A": [[6.1081, 0.0, 0.0], [0.6138, 10.075, 0.0]], "lower_crystal": {"fills_the_heights_below_A": 3.185, "vectors_A": [[6.1081, 0.0, 0.0], [0.6138, 10.075, 0.0], [-1.8314, 2.3323, 1.547]], "atoms_A": [["Ni", -0.272, 5.616, 2.914], ["Ni", 0.885, 9.452, 2.116], ["Ni", 3.024, 10.242, 3.457], ["Ni", 1.867, 6.406, 4.254], ["Si", 0.46, 7.88, 0.368], ["Si", 0.154, 7.839, 3.682], ["Si", 2.292, 7.979, 6.002], ["Si", 2.599, 8.02, 2.688]]}, "atoms_between_A": [["Ni", 2.411, 0.166, 3.455], ["Si", 2.292, 2.475, 3.468], ["Ni", 4.547, 1.707, 3.655], ["Si", 6.259, 7.843, 3.682], ["Si", 0.158, 0.277, 4.239], ["Ni", 1.864, 6.414, 4.257], ["Si", 4.115, 5.654, 4.45], ["Ni", 3.997, 7.952, 4.47], ["Ni", 0.575, 2.504, 5.003], ["Si", 0.458, 4.807, 5.011], ["Ni", 2.708, 4.062, 5.238], ["Si", 3.821, 0.093, 5.223], ["Si", 4.407, 2.612, 5.762], ["Ni", 6.149, 8.728, 5.801], ["Si", 2.299, 7.971, 6.035], ["Ni", 1.561, 0.196, 6.021], ["Ni", 4.845, 4.826, 6.546], ["Si", 4.742, 7.123, 6.559], ["Ni", 0.883, 6.367, 6.76], ["Si", 1.971, 2.43, 6.79], ["Ni", 3.687, 0.993, 7.326], ["Si", 2.601, 4.95, 7.392], ["Ni", 5.804, 2.529, 7.516], ["Si", 5.946, 0.215, 7.54], ["Ni", 3.048, 7.155, 8.121], ["Si", 2.929, 9.47, 8.151], ["Ni", 5.186, 8.672, 8.313], ["Si", 6.217, 4.734, 8.321], ["Ni", 1.844, 3.337, 8.875], ["Si", 0.82, 7.23, 8.915], ["Si", 4.062, 2.612, 9.065], ["Ni", 3.908, 4.933, 9.286], ["Si", 0.384, 1.69, 9.563], ["Ni", 1.192, 9.48, 9.649], ["Ni", 2.628, 1.007, 9.883], ["Si", 4.506, 7.101, 9.914], ["Si", 4.998, 9.638, 10.393], ["Ni", 6.241, 5.555, 10.437], ["Ni", 2.237, 7.151, 10.702], ["Ni", 4.773, 1.736, 11.098], ["Si", 2.31, 4.894, 11.103], ["Si", 4.745, 4.001, 11.201], ["Ni", 0.895, 3.146, 11.21], ["Si", 2.507, 9.463, 11.515], ["Ni", 4.31, 8.103, 11.95], ["Si", 2.517, 1.757, 12.107], ["Ni", 6.377, 9.661, 12.157], ["Si", 6.374, 7.041, 12.159], ["Si", 6.067, 2.003, 12.958], ["Ni", 6.07, 4.623, 12.96], ["Si", 2.824, 6.795, 13.009], ["Ni", 4.004, 3.066, 13.167], ["Si", 2.2, 4.425, 13.601], ["Ni", 1.202, 8.183, 13.907], ["Si", 5.052, 9.038, 13.915], ["Si", 2.617, 9.932, 14.014], ["Ni", 5.08, 6.773, 14.018], ["Ni", 1.93, 2.113, 14.415], ["Ni", 5.934, 0.518, 14.679], ["Si", 4.692, 4.601, 14.723], ["Si", 4.199, 2.063, 15.203], ["Ni", 2.935, 6.044, 15.234], ["Ni", 0.885, 4.442, 15.467], ["Si", 0.691, 6.727, 15.553], ["Ni", 4.215, 9.971, 15.83], ["Si", 4.369, 7.649, 16.051], ["Si", 0.513, 2.192, 16.202], ["Ni", 2.151, 8.374, 16.241], ["Si", 6.524, 9.771, 16.795], ["Ni", 4.879, 3.634, 16.804], ["Si", 2.622, 4.432, 16.965], ["Ni", 2.741, 2.118, 16.995], ["Si", 6.252, 5.253, 17.576], ["Ni", 6.111, 7.566, 17.6], ["Si", 2.908, 9.988, 17.725], ["Ni", 3.994, 6.03, 17.79], ["Si", 2.278, 7.468, 18.326], ["Ni", 0.576, 1.329, 18.357], ["Si", 4.435, 2.086, 18.558], ["Ni", 5.152, 9.864, 18.57], ["Ni", 1.868, 5.233, 19.095], ["Si", 1.992, 2.933, 19.082], ["Ni", 5.842, 3.691, 19.315], ["Si", 4.714, 7.65, 19.354], ["Si", 4.127, 5.131, 19.893], ["Ni", 3.015, 9.1, 19.878], ["Si", 0.765, 9.844, 20.105], ["Ni", 0.881, 7.541, 20.113], ["Ni", 3.69, 2.915, 20.646], ["Si", 3.808, 0.616, 20.666], ["Ni", 1.557, 1.377, 20.859], ["Si", 0.465, 5.315, 20.877], ["Si", 5.952, 2.805, 21.435], ["Ni", 4.854, 6.745, 21.461], ["Si", 2.599, 7.512, 21.648], ["Ni", 2.717, 5.203, 21.661]], "upper_crystal": {"fills_the_heights_above_A": 21.931, "vectors_A": [[-6.1081, 0.0, 0.0], [-0.6138, -10.075, 0.0], [1.8314, -2.3323, 1.547]], "atoms_A": [["Ni", 6.994, 4.459, 15.472], ["Ni", 5.837, 0.623, 14.674], ["Ni", 3.698, -0.167, 16.015], ["Ni", 4.855, 3.669, 16.812], ["Si", 6.262, 2.195, 12.926], ["Si", 6.568, 2.236, 16.24], ["Si", 4.43, 2.096, 18.56], ["Si", 4.123, 2.055, 15.246]]}}, "run_times": ["r²SCAN relaxation between two leads, in our DFT code (168 atoms): 14 s on one H200.", "r²SCAN transmission in our DFT code (252 atoms): 682 s on one H200.", "PBEsol transmission in our DFT code (252 atoms): 503 s on one H200.", "LAK transmission in our DFT code (252 atoms): 1,294 s on one H200."]}